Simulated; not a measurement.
{"material": "Cu₃Au(111) on ReO₃(110) (rhenium trioxide structure)", "family": "metal films on metallic oxides", "design": {"metal": "Cu3Au(111)", "substrate": "ReO3(110)"}, "interface": "Cu₃Au(111) on ReO₃(110) (rhenium trioxide structure)", "metal_structure": "L1₂", "model": "A clean film on a clean face, at 0 K. It is strained to a common cell with at least six of its atoms to a layer, and never to a smaller one or a multiple of that, even where the two lattices match, so it usually meets the face at many different sites. The work of adhesion is the work to part them, or twice the metal's surface energy if that is less. The contact angle follows from it by the Young–Dupré equation.", "method": "r²SCAN+rVV10 with PAW at 450 eV, in the DFT code. The learned potential PET-MAD searched for the face's reconstruction and the film's placing, and DFT relaxed the lowest that it found, with the ceramic's lower half held and the film's outer layers rigid. There is no dipole correction. The ceramic's surface energy is that of the lowest reconstruction that PET-MAD found in short searches of the face's smallest cell and of larger ones, by r²SCAN+rVV10, with its own PAW datasets and a smooth cutoff centred on 540 eV. It was relaxed on the slab's top, and the underside's share was taken off, so that the value is for a slab with it on both faces. A longer search might lower it. Each material's crystal, the ceramic's surface energy, the metal's and an insulator's band edges were calculated once beforehand, and aren't among this design's timed runs. The crystals and edges are from the DFT code, and a surface energy whose method isn't given above is from the DFT code.", "check_against_measurements": {"summary": "No measurement of wetting was found for these crystals, so the values are unchecked. On insulating oxides and halides, the same method's changes were 0.73 J/m² off, against 0.84 for predicting none.", "properties": {}}, "known_limit": "There is no Hubbard U, and no spin unless the metal is a magnet, so the oxide's metal ions at the cut face may be poorly described.", "warnings": ["This face is polar, so half of its outermost plane was moved to the slab's other side. A real one may be compensated otherwise.", "The film is perfectly ordered, and none of its elements is let gather at a face. Its contact angle is only formal."], "caution": "Some of these results are doubtful; see the notes after them.", "work_of_adhesion_J_per_m2": null, "work_to_part_J_per_m2": null, "work_to_part_before_sides_relax_J_per_m2": null, "work_to_part_by_PET_MAD_J_per_m2": null, "given_back_as_sides_relax_J_per_m2": null, "contact_angle_degrees": null, "metal_surface_energy_J_per_m2": 1.63, "ceramic_surface_energy_mean_of_both_faces_J_per_m2": 0.85, "first_layer_above_highest_ceramic_atom_angstrom": 1.33, "first_layer_to_nearest_ceramic_atom": {"Au–O": {"least_angstrom": 2.61, "mean_angstrom": 2.88, "film_atoms": 4, "film_atoms_near_the_least": 3, "near_means_within_angstrom": 0.35}, "Au–Re": {"least_angstrom": 3.43, "mean_angstrom": 3.6, "film_atoms": 4, "film_atoms_near_the_least": 3, "near_means_within_angstrom": 0.35}, "Cu–O": {"least_angstrom": 1.92, "mean_angstrom": 2.12, "film_atoms": 12, "film_atoms_near_the_least": 10, "near_means_within_angstrom": 0.35}, "Cu–Re": {"least_angstrom": 3.13, "mean_angstrom": 3.59, "film_atoms": 12, "film_atoms_near_the_least": 5, "near_means_within_angstrom": 0.35}}, "in_the_top_angstrom_of_a_cell_of_the_bare_face": "1 O, for the reconstruction under the film", "area_angstrom2": 98.9, "film_principal_strains": [0.0273, 0.0066], "angle_as_laid_between_film_shortest_in_plane_bond_and_face_shortest_repeat_degrees": 29.5, "k_mesh": [5, 2, 1], "crystals": ["ReO₃ is indexed in Pm-3m, with a = 3.740 Å, as DFT relaxed it. It started from the Crystallography Open Database's entry 1010031, which PET-MAD relaxed first.", "Cu₃Au is indexed in Pm-3m, with a = 3.716 Å, as DFT relaxed it. It started from the Crystallography Open Database's entry 9013496, which PET-MAD relaxed first."], "structure_relaxed_by_PET_MAD": {"cell_angstrom": [[-5.29, 0.0, 0.0], [0.0, -18.702, 0.0], [0.0, 0.0, 30.117]], "elements": ["O", "O", "O", "O", "O", "Re", "Re", "Re", "Re", "Re", "O", "O", "O", "O", "O", "O", "O", "O", "O", "O", "O", "O", "O", "O", "O", "Re", "Re", "Re", "Re", "Re", "O", "O", "O", "O", "O", "O", "O", "O", "O", "O", "O", "O", "O", "O", "O", "Re", "Re", "Re", "Re", "Re", "O", "O", "O", "O", "O", "O", "O", "O", "O", "O", "O", "O", "O", "O", "O", "Re", "Re", "Re", "Re", "Re", "O", "O", "O", "O", "O", "O", "O", "O", "O", "O", "Cu", "Cu", "Cu", "Cu", "Cu", "Cu", "Cu", "Cu", "Cu", "Cu", "Cu", "Cu", "Au", "Au", "Au", "Au", "Cu", "Cu", "Cu", "Cu", "Cu", "Cu", "Cu", "Cu", "Cu", "Cu", "Cu", "Cu", "Au", "Au", "Au", "Au", "Cu", "Cu", "Cu", "Cu", "Cu", "Cu", "Cu", "Cu", "Cu", "Cu", "Cu", "Cu", "Au", "Au", "Au", "Au", "Cu", "Cu", "Cu", "Cu", "Cu", "Cu", "Cu", "Cu", "Cu", "Cu", "Cu", "Cu", "Au", "Au", "Au", "Au"], "positions_angstrom": [[-0.023, -14.96, 5.5], [-0.023, -11.22, 5.5], [-0.023, -7.48, 5.5], [-0.023, -3.739, 5.5], [-0.023, -18.7, 5.5], [-5.28, -14.964, 7.196], [-5.28, -11.224, 7.196], [-5.28, -7.484, 7.196], [-5.28, -3.743, 7.196], [-5.28, -0.003, 7.196], [-5.279, -13.092, 7.261], [-5.279, -9.351, 7.261], [-5.279, -5.611, 7.261], [-5.279, -1.871, 7.261], [-5.279, -16.832, 7.261], [-3.839, -14.961, 8.269], [-3.839, -11.221, 8.269], [-3.839, -7.48, 8.269], [-3.839, -3.74, 8.269], [-3.839, -18.701, 8.269], [-1.383, -14.961, 8.324], [-1.383, -11.221, 8.324], [-1.383, -7.48, 8.324], [-1.383, -3.74, 8.324], [-1.383, -18.701, 8.324], [-2.642, -14.961, 9.772], [-2.642, -11.221, 9.772], [-2.642, -7.48, 9.772], [-2.642, -3.74, 9.772], [-2.642, -18.701, 9.772], [-2.646, -13.091, 9.753], [-2.646, -9.35, 9.753], [-2.646, -5.61, 9.753], [-2.646, -1.87, 9.753], [-2.646, -16.831, 9.753], [-1.322, -14.961, 11.059], [-1.322, -11.221, 11.059], [-1.322, -7.481, 11.059], [-1.322, -3.74, 11.059], [-1.322, 0.0, 11.059], [-3.967, -14.961, 11.059], [-3.967, -11.221, 11.059], [-3.967, -7.481, 11.059], [-3.967, -3.74, 11.059], [-3.967, 0.0, 11.059], [0.019, -14.977, 12.357], [-0.012, -11.212, 12.349], [0.023, -7.485, 12.376], [-0.019, -3.743, 12.377], [-0.018, 0.005, 12.38], [-5.292, -13.094, 12.448], [-5.278, -9.348, 12.362], [-5.29, -5.615, 12.415], [-5.306, -1.867, 12.431], [-5.279, -16.84, 12.352], [-4.0, -15.055, 13.808], [-4.064, -11.154, 13.806], [-3.97, -7.501, 13.806], [-4.032, -3.742, 13.801], [-4.038, -18.655, 13.832], [-1.273, -15.073, 13.752], [-1.301, -11.127, 13.777], [-1.276, -7.523, 13.789], [-1.324, -3.757, 13.796], [-1.342, -18.644, 13.795], [-2.568, -14.951, 14.938], [-2.694, -11.239, 14.922], [-2.562, -7.488, 15.003], [-2.718, -3.734, 14.988], [-2.711, -18.688, 15.01], [-2.631, -13.098, 14.772], [-2.669, -9.371, 15.144], [-2.648, -5.613, 15.074], [-2.641, -1.857, 15.027], [-2.632, -16.816, 15.192], [-1.888, -14.676, 16.631], [-3.057, -11.546, 16.672], [-1.812, -7.476, 16.692], [-3.393, -3.68, 16.706], [-3.382, -0.056, 16.775], [-7.668, -13.276, 18.106], [-4.907, -27.323, 18.328], [-7.45, -22.674, 18.233], [-4.927, -17.983, 18.148], [-6.382, -15.642, 18.161], [-3.659, -29.457, 18.32], [-6.336, -24.917, 18.133], [-3.567, -20.295, 18.13], [-5.098, -13.331, 18.356], [-7.634, -27.328, 18.235], [-4.97, -22.655, 18.1], [-7.544, -17.949, 18.199], [-3.795, -15.631, 18.263], [-6.23, -29.623, 18.269], [-3.749, -24.98, 18.251], [-6.196, -20.298, 18.201], [-4.982, -14.814, 20.39], [-7.616, -28.796, 20.359], [-5.013, -24.11, 20.307], [-7.585, -19.499, 20.34], [-3.628, -17.158, 20.357], [-6.309, -12.468, 20.363], [-3.641, -26.478, 20.372], [-6.271, -21.837, 20.315], [-7.618, -14.803, 20.329], [-4.972, -28.828, 20.389], [-7.624, -24.142, 20.334], [-4.935, -19.474, 20.337], [-6.28, -17.15, 20.295], [-3.628, -12.474, 20.33], [-6.297, -26.46, 20.363], [-3.633, -21.798, 20.307], [-7.61, -16.334, 22.471], [-4.966, -30.361, 22.471], [-7.61, -25.685, 22.471], [-4.966, -21.01, 22.471], [-3.643, -13.997, 22.471], [-6.288, -28.023, 22.471], [-3.643, -23.347, 22.471], [-6.288, -18.672, 22.471], [-4.966, -16.334, 22.471], [-7.61, -30.361, 22.471], [-4.966, -25.685, 22.471], [-7.61, -21.01, 22.471], [-6.288, -13.997, 22.471], [-3.643, -28.023, 22.471], [-6.288, -23.347, 22.471], [-3.643, -18.672, 22.471], [-7.61, -13.217, 24.616], [-4.966, -27.244, 24.616], [-7.61, -22.568, 24.616], [-4.966, -17.893, 24.616], [-6.288, -15.555, 24.616], [-3.643, -29.581, 24.616], [-6.288, -24.906, 24.616], [-3.643, -20.23, 24.616], [-4.966, -13.217, 24.616], [-7.61, -27.244, 24.616], [-4.966, -22.568, 24.616], [-7.61, -17.893, 24.616], [-3.643, -15.555, 24.616], [-6.288, -29.581, 24.616], [-3.643, -24.906, 24.616], [-6.288, -20.23, 24.616]]}, "structure_relaxed_by_DFT": {"cell_angstrom": [[-5.29, 0.0, 0.0], [0.0, -18.702, 0.0], [0.0, 0.0, 30.117]], "elements": ["O", "O", "O", "O", "O", "Re", "Re", "Re", "Re", "Re", "O", "O", "O", "O", "O", "O", "O", "O", "O", "O", "O", "O", "O", "O", "O", "Re", "Re", "Re", "Re", "Re", "O", "O", "O", "O", "O", "O", "O", "O", "O", "O", "O", "O", "O", "O", "O", "Re", "Re", "Re", "Re", "Re", "O", "O", "O", "O", "O", "O", "O", "O", "O", "O", "O", "O", "O", "O", "O", "Re", "Re", "Re", "Re", "Re", "O", "O", "O", "O", "O", "O", "O", "O", "O", "O", "Cu", "Cu", "Cu", "Cu", "Cu", "Cu", "Cu", "Cu", "Cu", "Cu", "Cu", "Cu", "Au", "Au", "Au", "Au", "Cu", "Cu", "Cu", "Cu", "Cu", "Cu", "Cu", "Cu", "Cu", "Cu", "Cu", "Cu", "Au", "Au", "Au", "Au", "Cu", "Cu", "Cu", "Cu", "Cu", "Cu", "Cu", "Cu", "Cu", "Cu", "Cu", "Cu", "Au", "Au", "Au", "Au", "Cu", "Cu", "Cu", "Cu", "Cu", "Cu", "Cu", "Cu", "Cu", "Cu", "Cu", "Cu", "Au", "Au", "Au", "Au"], "positions_angstrom": [[-0.023, -14.96, 5.5], [-0.023, -11.22, 5.5], [-0.023, -7.48, 5.5], [-0.023, -3.739, 5.5], [-0.023, -18.7, 5.5], [-5.28, -14.964, 7.196], [-5.28, -11.224, 7.196], [-5.28, -7.484, 7.196], [-5.28, -3.743, 7.196], [-5.28, -0.003, 7.196], [-5.279, -13.092, 7.261], [-5.279, -9.351, 7.261], [-5.279, -5.611, 7.261], [-5.279, -1.871, 7.261], [-5.279, -16.832, 7.261], [-3.839, -14.961, 8.269], [-3.839, -11.221, 8.269], [-3.839, -7.48, 8.269], [-3.839, -3.74, 8.269], [-3.839, -18.701, 8.269], [-1.383, -14.961, 8.324], [-1.383, -11.221, 8.324], [-1.383, -7.48, 8.324], [-1.383, -3.74, 8.324], [-1.383, -18.701, 8.324], [-2.642, -14.961, 9.772], [-2.642, -11.221, 9.772], [-2.642, -7.48, 9.772], [-2.642, -3.74, 9.772], [-2.642, -18.701, 9.772], [-2.646, -13.091, 9.753], [-2.646, -9.35, 9.753], [-2.646, -5.61, 9.753], [-2.646, -1.87, 9.753], [-2.646, -16.831, 9.753], [-1.322, -14.961, 11.059], [-1.322, -11.221, 11.059], [-1.322, -7.481, 11.059], [-1.322, -3.74, 11.059], [-1.322, 0.0, 11.059], [-3.967, -14.961, 11.059], [-3.967, -11.221, 11.059], [-3.967, -7.481, 11.059], [-3.967, -3.74, 11.059], [-3.967, 0.0, 11.059], [0.029, -14.979, 12.355], [-0.026, -11.211, 12.345], [0.029, -7.482, 12.383], [-0.018, -3.744, 12.378], [-0.02, 0.008, 12.375], [-5.286, -13.094, 12.442], [-5.294, -9.345, 12.353], [-5.274, -5.613, 12.403], [-5.311, -1.864, 12.43], [-5.286, -16.84, 12.328], [-3.965, -15.077, 13.743], [-4.101, -11.119, 13.826], [-3.965, -7.506, 13.79], [-4.001, -3.721, 13.771], [-4.013, -18.65, 13.8], [-1.28, -15.094, 13.73], [-1.346, -11.138, 13.731], [-1.318, -7.49, 13.744], [-1.325, -3.79, 13.772], [-1.337, -18.61, 13.766], [-2.556, -14.943, 14.921], [-2.716, -11.233, 14.898], [-2.548, -7.483, 15.011], [-2.708, -3.72, 14.981], [-2.7, -18.675, 14.989], [-2.677, -13.103, 14.719], [-2.654, -9.374, 15.202], [-2.685, -5.607, 15.152], [-2.55, -1.839, 15.01], [-2.629, -16.804, 15.253], [-1.704, -14.614, 16.53], [-2.988, -11.614, 16.656], [-1.539, -7.487, 16.57], [-3.528, -3.565, 16.643], [-3.531, -0.073, 16.701], [-7.651, -13.29, 17.954], [-4.941, -27.29, 18.057], [-7.472, -22.692, 18.056], [-4.967, -17.977, 17.926], [-6.336, -15.683, 18.019], [-3.673, -29.388, 18.188], [-6.297, -24.878, 17.984], [-3.618, -20.352, 17.966], [-5.071, -13.34, 18.139], [-7.645, -27.31, 18.042], [-5.019, -22.691, 17.95], [-7.558, -17.969, 18.03], [-3.757, -15.636, 18.055], [-6.211, -29.604, 18.075], [-3.71, -24.998, 18.036], [-6.244, -20.314, 18.006], [-4.967, -14.828, 20.172], [-7.585, -28.814, 20.168], [-4.985, -24.141, 20.112], [-7.597, -19.516, 20.128], [-3.623, -17.168, 20.143], [-6.301, -12.491, 20.139], [-3.64, -26.509, 20.139], [-6.266, -21.848, 20.11], [-7.608, -14.815, 20.118], [-4.974, -28.818, 20.182], [-7.619, -24.165, 20.132], [-4.925, -19.491, 20.112], [-6.269, -17.178, 20.1], [-3.624, -12.481, 20.118], [-6.292, -26.471, 20.146], [-3.631, -21.823, 20.112], [-7.602, -16.349, 22.242], [-4.957, -30.375, 22.242], [-7.602, -25.7, 22.242], [-4.957, -21.024, 22.242], [-3.635, -14.011, 22.242], [-6.28, -28.037, 22.242], [-3.635, -23.362, 22.242], [-6.28, -18.686, 22.242], [-4.957, -16.349, 22.242], [-7.602, -30.375, 22.242], [-4.957, -25.7, 22.242], [-7.602, -21.024, 22.242], [-6.28, -14.011, 22.242], [-3.635, -28.037, 22.242], [-6.28, -23.362, 22.242], [-3.635, -18.686, 22.242], [-7.602, -13.232, 24.388], [-4.957, -27.258, 24.388], [-7.602, -22.582, 24.388], [-4.957, -17.907, 24.388], [-6.28, -15.569, 24.388], [-3.635, -29.596, 24.388], [-6.28, -24.92, 24.388], [-3.635, -20.245, 24.388], [-4.957, -13.232, 24.388], [-7.602, -27.258, 24.388], [-4.957, -22.582, 24.388], [-7.602, -17.907, 24.388], [-3.635, -15.569, 24.388], [-6.28, -29.596, 24.388], [-3.635, -24.92, 24.388], [-6.28, -20.245, 24.388]]}, "notes_on_the_results": {"warnings": ["The film wasn't laid on the reconstruction whose surface energy is given, but on a costlier one. On the lower one its height, its structure and any barrier could differ a good deal."], "why_null": "Values of work_of_adhesion_J_per_m2, work_to_part_J_per_m2, work_to_part_before_sides_relax_J_per_m2, work_to_part_by_PET_MAD_J_per_m2, given_back_as_sides_relax_J_per_m2 and contact_angle_degrees that aren't known to be sound are left out."}, "run_times": ["search of a film's placings with PET-MAD (144 atoms): 323 s on 16 vCPUs (AMD EPYC).", "r²SCAN+rVV10 relaxation of a slab, 5 runs (64 to 144 atoms): 89 to 1,161 s each on 16 vCPUs (AMD EPYC, Intel Xeon)."]}